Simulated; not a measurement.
{"formula": "YIn2Bi", "space_group": "P4/mmm", "property": "electric field gradients and quadrupole couplings", "method": {"name": "r²SCAN+rVV10", "program": "dft", "known_error": "In our tests on 74 crystals, 83 quadrupole couplings of various elements lay typically 10% from the measured ones, and within 25% four times in five, though small ones can be far off."}, "notes": ["The gradients are for atoms at rest. Vzz is the tensor's principal value of largest size. A coupling is the size of eQVzz/h, for the isotope's tabulated quadrupole moment Q (Stone, IAEA, INDC(NDS)-0833, 2021, and for Bi arXiv:2503.19488). The gradients are calculated with harder PAW data than usual, which can change the gradients at elements other than Bi by about a tenth.", "Spin–orbit coupling is left out, which can move the gradients at and beside In and Bi. In our tests it moved some heavy elements' by next to nothing, and Bi's in Bi₂Se₃ by over half."], "caution": "Some of these results are doubtful; see the notes after them.", "values": {"sites": {"Y": {"Vzz_1e21_V_per_m2": -0.45, "asymmetry": 0.0}, "In": {"Vzz_1e21_V_per_m2": 11.1, "asymmetry": 0.97, "isotope": "115In", "quadrupole_coupling_size_MHz": 206, "highest_NQR_line_MHz": 31.6}, "Bi": {"Vzz_1e21_V_per_m2": 43.9, "asymmetry": 0.0, "Vzz_axis": "along c", "isotope": "209Bi", "quadrupole_coupling_size_MHz": 448, "highest_NQR_line_MHz": 74.7}}}, "structure": {"cell": {"a": 4.653, "c": 4.849}, "sites": [["Y", "1a", 0, 0, 0], ["In", "2e", 0, 0.5, 0.5], ["Bi", "1c", 0.5, 0.5, 0]], "relaxed_in": "r²SCAN+rVV10", "starting_structure": "a calculated one from the Alexandria database"}, "ground_state": {"method": "r²SCAN+rVV10", "program": "dft", "energy_above_hull_meV_per_atom": 95, "magnetic_order": "none"}, "notes_on_the_results": {"notes": ["By Löwdin's projections, Bi's p orbital along the axis of Vzz holds 0.95 electrons, and the two across it 1.14 each on average. These counts move charge from anions to cations, so they compare only between sites with like neighbours, and to about 0.03 electron. In our tests an imbalance of under 0.2 electron followed the gradient poorly.", "At Y and In, a coarser mesh of k-points may change the gradient by up to a quarter, or by 0.04 × 10²¹ V/m² where it is small.", "Where the asymmetry is near 1, Vzz's sign and axis say little."]}, "run_times": {"this_property": ["r²SCAN+rVV10 single point with electric field gradients, 2 runs (4 atoms, 800 eV cutoff): 21 s (3,718 k-points) and 31 s (9,248 k-points) on 16 vCPUs (AMD EPYC).", "r²SCAN+rVV10 single point (4 atoms, 2,016 k-points): 18 s on 4 vCPUs (AMD EPYC).", "Together these used 15 vCPU-minutes."]}}